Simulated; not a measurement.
{"formula": "BiNiSbO6", "space_group": "P4_2nm", "property": "band gap", "method": {"name": "HSE06, without phonons or spin–orbit coupling, but for the values that name the coupling", "program": "dft", "known_error": "In our tests on 44 magnetic insulators of 3d metals, HSE06 missed the measured gap, mostly an edge of absorption, by 0.7 eV on average, and was usually too wide."}, "notes": ["Whether the gap is direct is judged in the zone of the magnetic cell, which is twice as large as the crystal's primitive cell and folds its bands.", "HSE06 can hold up moments and open a false gap in a compound that is really a metal, as many with one d electron or a mixed valence are.", "That is with the moments along c, and is only an estimate, since a magnet's band edges may be other states in the two methods.", "The remaining notes are on the crystal's structure and ground state.", "r²SCAN+U can choose the wrong magnetic order, or give one to a crystal that really has none."], "caution": "The crystal's structure or ground state is in some doubt; see the notes after the results.", "values": {"band_gap_eV": 1.39, "gap_type": "indirect, but nearly direct", "least_direct_gap_eV": 1.41, "band_gap_with_spin_orbit_eV": 1.41, "sizes_of_the_largest_moments_within_atomic_spheres_μB": {"Ni": 1.72}}, "structure": {"cell": {"a": 4.747, "c": 9.491}, "sites": [["Bi", "2a", 0, 0, 0], ["Ni", "2a", 0, 0, 0.3317], ["Sb", "2a", 0, 0, 0.6653], ["O", "4c", 0.1871, 0.1871, 0.5035], ["O", "4c", 0.1943, 0.1943, 0.8246], ["O", "4c", 0.2021, 0.2021, 0.1684]], "relaxed_in": "r²SCAN+U (U = 2.4 eV on Ni)", "starting_structure": "a calculated one from the Alexandria database"}, "ground_state": {"method": "r²SCAN+U", "program": "dft", "energy_above_hull_meV_per_atom": 17, "band_gap_eV": 0.6, "band_gap_with_spin_orbit_eV": 0.62, "magnetic_order": "antiferromagnetic"}, "notes_on_the_results": {"notes": ["The gap with spin–orbit coupling is HSE06's, plus the 0.02 eV that the coupling adds to the gap in r²SCAN+U on this structure.", "The coupling changes the ground state's gap, and its direct gaps on average, by so little that the bands are taken not to be inverted by it.", "The remaining notes are on the crystal's structure and ground state.", "The ground state's band edges weren't searched for again with spin–orbit coupling, so its gap with that may be too wide."]}, "run_times": {"this_property": ["HSE06 single point with band energies (36 atoms, 45 k-points, bands at 8 k-points, spin-polarised): 7.4 min on 32 vCPUs (AMD EPYC)."]}}